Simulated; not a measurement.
{"subject": "Segregation of O to the coincidence interface of Cu(111) with β-Si3N4(0001)", "series": ["Guests at the coincidence interface of Cu(111) with β-Si3N4(0001), in which the guest changes", "O at the interfaces of Cu (fcc), in which the other material or the faces that meet changes"], "method": "Plane-wave PAW r²SCAN, at a cutoff of 540 eV, with no spin–orbit coupling, zero-point energy or entropy. The periodic cell has 116 sites and one guest for every 0.50 nm² of the interface, 7.6 Å from its images. Its size is fixed, and its second interface, whose atoms are held, is 14.0 Å away across the Cu. The learned potential PET-MAD proposed forms at the interface from 58 starts. r²SCAN relaxed 5 of those forms, mostly the likeliest to be lowest. The perfect crystal, in a cell of 108 sites, was searched likewise. The starts had the guest both on sites and in holes, and an atom that it replaces goes to the perfect crystal. A guest beside a vacancy wasn't tried, and a large one may lie lower there. Nor was it tried on the sites of the Si3N4 or inside that, where it may lie lower. Relaxations ran to 0.015 eV/Å, looser than the program's default, on 6 k-points with a Gaussian smearing of 0.25 eV. Each energy is a single point on 42 k-points, at a smearing of 0.15 eV, with a search for lower electronic states, extrapolated to no smearing. In those the program solves a few k-points and interpolates to the rest, which isn't its default, and the search's trials take a coarser mesh. The other cells' meshes are about as dense. The other methods are such single points on r²SCAN's lowest structures, scaled to their own volume of Cu: PBEsol (510 eV, lengths × 0.9964) and RPBE (510 eV, lengths × 1.0269). Neighbours are an element's atoms up to 1.25 times as far as its nearest. A segregation energy is a form's energy less that of the guest's lowest form in the perfect crystal, so a negative one means that the interface binds it. Whether the guest would dissolve or precipitate isn't tested.", "known_errors": "In our tests on 6 cases at interfaces, twice the area moved the lowest segregation energy by 0.04 eV on average (8% of the mean size, and at most 0.11 eV), and the change in the work of separation by 0.07 eV on average (8% of the mean size, and at most 0.18 eV). Harder searches on other potentials found a form over 0.05 eV lower, in the bulk or at the interface, in none of 20 random cases, and on the faces in 4 of 20. None of those tests had a compound wire or SiO2. ", "lab_check": "Too few measurements could be compared to pass or fail our segregation energies at interfaces. Against the only one, a loosely measured enthalpy at Al's interface with Al₂O₃, r²SCAN bound the guest too weakly, by 57% of the measured size.", "clean_interface": {"method": "r²SCAN", "surface_cells_of_wire_and_partner": [9, 1], "angle_between_their_shortest_lattice_vectors_deg": 0.0, "wire_strain_percent": 0, "partner_principal_strains_percent": [-0.3, -0.3], "wire_thickness_A": 14.0, "partner_thickness_A": 11.8, "wire_atoms_in_a_full_layer": 9, "wire_atoms_added_at_the_interface": -3, "wires_outer_layers": [{"atoms": 6, "spacing_from_the_partners_first_layer_A": 1.36}], "pairs_across_the_interface": {"Cu-N": {"shortest_A": 2.0, "within_2.44_A": {"pairs_per_nm2": 12.0, "mean_A": 2.01}}, "Cu-Si": {"shortest_A": 2.43, "within_2.92_A": {"pairs_per_nm2": 12.0, "mean_A": 2.51}}}, "work_of_separation_J_m2": 2.74, "parted_face": "The faces keep the interface's own arrangement or number of atoms, so they aren't both perfect.", "work_of_adhesion_against_a_perfect_face_J_m2": 2.17, "work_of_parting_one_layer_within_the_wire_J_m2": 2.68, "found_by": "learned potentials' searches over translations and the number of the wire's atoms, with the lowest forms relaxed in r²SCAN. The orientation and termination were chosen, and the interface was kept sharp."}, "in_the_perfect_crystal": [{"form": "interstitial", "r²SCAN": {"nearest_site_of_the_clean_cell_A": 1.79, "guest_to_neighbours_A": {"Cu": [1.96, 1.96, 1.96, 1.96, 1.97, 1.97]}, "guest_Voronoi_volume_A3": 7.6, "largest_move_of_the_host_A": 0.18, "guest_Bader_charge_e": -1.17}}, {"form": "in place of Cu", "r²SCAN": {"site_without_the_guest": {"neighbours": "12 Cu at a mean 2.53 Å", "Voronoi_volume_A3": 11.4}, "guest_off_that_site_A": 0.98, "guest_to_neighbours_A": {"Cu": [2.0, 2.0, 2.0, 2.01]}, "guest_Voronoi_volume_A3": 10.8, "largest_move_of_the_host_A": 0.07, "guest_Bader_charge_e": -1.06, "above_the_lowest_eV": 0.28}}], "at_the_interface": [{"form": "interstitial, 0.6 Å from the plane", "such_places_per_nm2": 6.02, "r²SCAN": {"nearest_site_of_the_clean_cell_A": 1.48, "guest_to_neighbours_A": {"Si": [1.62], "Cu": [1.92, 1.95]}, "guest_Voronoi_volume_A3": 10.5, "largest_move_of_the_host_A": 0.42, "guest_Bader_charge_e": -1.46, "segregation_energy_eV": -2.95}}, {"form": "off its site, 0.7 Å from the plane, with one Cu site left empty 1.5 Å away", "such_places_per_nm2": 6.02, "r²SCAN": {"site_without_the_guest": {"neighbours": "1 N at a mean 2.01 Å, 7 Cu at a mean 2.57 Å and 3 Si at a mean 2.94 Å", "Voronoi_volume_A3": 12.8}, "guest_off_that_site_A": 1.53, "guest_to_neighbours_A": {"Si": [1.62], "Cu": [1.96, 2.05]}, "guest_Voronoi_volume_A3": 12.7, "largest_move_of_the_host_A": 0.39, "guest_Bader_charge_e": -1.45, "segregation_energy_eV": -2.69}}, {"form": "in place of Cu, 0.7 Å from the plane", "such_places_per_nm2": 6.02, "r²SCAN": {"site_without_the_guest": {"neighbours": "1 N at a mean 2.00 Å, 7 Cu at a mean 2.52 Å and 2 Si at a mean 2.69 Å", "Voronoi_volume_A3": 12.2}, "guest_off_that_site_A": 1.32, "guest_to_neighbours_A": {"Si": [1.62], "Cu": [1.96, 2.05]}, "guest_Voronoi_volume_A3": 11.9, "largest_move_of_the_host_A": 0.22, "guest_Bader_charge_e": -1.46, "segregation_energy_eV": -2.61}}, {"form": "off its site, 0.7 Å from the plane, with one Cu site left empty 2.3 Å away", "such_places_per_nm2": 6.02, "r²SCAN": {"site_without_the_guest": {"neighbours": "11 Cu at a mean 2.53 Å", "Voronoi_volume_A3": 12.3}, "guest_off_that_site_A": 2.32, "guest_to_neighbours_A": {"Si": [1.63], "Cu": [1.95, 1.95, 2.37]}, "guest_Voronoi_volume_A3": 11.3, "largest_move_of_the_host_A": 0.46, "guest_Bader_charge_e": -1.46, "segregation_energy_eV": -2.11}}, {"form": "in place of Cu, 2.8 Å from the plane (the roomiest site)", "such_places_per_nm2": 6.02, "r²SCAN": {"site_without_the_guest": {"neighbours": "10 Cu at a mean 2.51 Å", "Voronoi_volume_A3": 13.0}, "guest_off_that_site_A": 0.91, "guest_to_neighbours_A": {"Cu": [1.88, 1.96, 2.05, 2.19]}, "guest_Voronoi_volume_A3": 12.2, "largest_move_of_the_host_A": 0.25, "guest_Bader_charge_e": -1.06, "segregation_energy_eV": -0.48}}], "lowest_form": {"segregation_energy_eV": {"r²SCAN": -2.95, "PBEsol": -2.67, "RPBE": -2.88}, "agreement": "The methods agree on the sign. In r²SCAN, PBEsol and RPBE the interface binds the guest. They span 0.28 eV, or 9% of the largest."}, "cohesion": {"method": "The cell is parted between its two materials by 13 Å of vacuum, with a dipole correction, and relaxed. The change in the work of separation is the guest's energy on the faces less that in its lowest form at the interface (Rice and Wang's measure), so a positive one strengthens it and a negative one embrittles it. This is ideal brittle parting, with no plasticity, and it matters only as far as the guest gathers there. r²SCAN relaxed 8 of the potential's forms on the faces. The two materials stay joined at the cell's second interface.", "lab_check": "This sort missed its lab check, of the sign of a guest's effect on adhesion. With the guest in the lowest form that counted on either face, r²SCAN (in some cases r²SCAN+rVV10) had the right sign in 12 of 13 cases where it lowers a measured adhesion, and in 6 of 11 where it raises one (3 of 11 before we found values on oxides' faces unsound, and stopped counting them). With the guest kept on the wire's face those were 9 of 13 and 9 of 11. Most of the measurements are loose, and a bare face can be far more reactive than a real one.", "doubts": ["Some of these results are doubtful; see the notes after them."], "with_the_guest_on_the_face_of_the_wire": {"form": "added, 1.1 Å beyond the outermost plane of the face of Cu", "r²SCAN": {"guest_to_neighbours_A": {"Cu": [1.85, 1.85, 1.85]}, "largest_move_of_the_host_A": 0.15, "guest_Bader_charge_e": -1.04, "change_in_work_function_eV": 0.62, "segregation_energy_eV": -2.56}, "change_in_work_of_separation_eV_per_guest": {"r²SCAN": 0.39, "PBEsol": -0.02, "RPBE": 0.44}}, "with_the_guest_on_the_face_of_the_other_material": {"form": "added, 0.8 Å beyond the outermost plane of the face of Si3N4", "r²SCAN": {"guest_to_neighbours_A": {"N": [1.62], "Si": [1.65]}, "largest_move_of_the_host_A": 0.68, "guest_Bader_charge_e": -0.96, "change_in_work_function_eV": 0.15}}, "notes_on_the_results": {"doubts": ["Relaxed again without the guest, the host of the form on the Si3N4 ends in another form, 0.19 eV below the clean parted cell in r²SCAN. The guest's energies there count from that host. If it takes that form only once the guest has gone, they're too high by as much.", "The clean Cu parts more easily within itself, so this isn't where the joint would break, and its own atoms may also gain by staying on the other face.", "So its faces are metastable, and the value of a guest that disturbs them is unsure by up to about 0.7 eV.", "The bare Si3N4 is rough and soft. "]}}, "structure": {"about": "The lowest form at the interface, relaxed in r²SCAN, in Å, from the guest outwards. The interface is normal to z.", "cell": [[7.585, 0.0, 0.0], [-3.792, 6.569, 0.0], [0.0, 0.0, 25.863]], "atoms": "O 0.00 0.00 0.00; Si -0.77 0.37 1.38; Cu 1.83 0.56 -0.13; Cu 0.35 -1.91 -0.18; Cu 0.38 1.15 -2.16; Cu -0.90 -1.07 -2.15; N -0.98 2.07 1.26; N -2.29 -0.39 1.35; N 0.08 -0.15 2.80; Cu -2.24 -1.88 -0.07; Cu 1.70 -1.03 -2.17; N 1.56 -2.15 1.37; N 1.79 2.06 1.35; Cu -2.12 1.15 -2.20; Cu -3.31 0.46 -0.11; Si 1.48 -1.17 2.78; Si 0.42 3.11 1.34; Cu 2.92 -1.81 -0.09; Cu 2.97 1.15 -2.18; Cu 0.42 -3.25 -2.17; N 2.86 -0.13 2.72; Si -2.57 2.74 1.35; Si 2.63 1.58 2.78; Cu 0.39 -0.30 -4.19; Si -3.14 -0.83 2.78; Si -0.74 0.32 4.26; Cu -0.87 1.90 -4.19; Cu -2.15 -0.30 -4.20; N -0.94 2.03 4.24; Cu 4.17 -1.04 -2.12; N -2.32 -0.39 4.25; Cu 2.93 -3.24 -2.15; Cu 1.66 1.90 -4.18; N -3.37 2.28 2.82; Cu -0.88 -2.49 -4.19; N 1.45 -2.11 4.25; N 1.84 2.05 4.26; Cu 1.66 -2.48 -4.21; Cu 2.92 -0.29 -4.24; Cu -4.51 2.59 -0.09; Si 0.45 3.06 4.27; Si -2.52 2.73 4.26; N 4.25 -2.55 2.83; N 0.07 -0.17 5.71; Cu -3.40 1.90 -4.24; Si 1.47 -1.19 5.70; Cu -0.89 0.47 -6.24; N 2.86 -0.16 5.69; Cu 4.18 -2.48 -4.20; Si 2.66 1.56 5.70; Cu 0.38 -1.73 -6.24; Cu 1.63 0.47 -6.27; Si -3.14 -0.85 5.70; Cu 5.43 -3.25 -2.08; Cu 0.38 2.65 -6.25; Cu -2.15 -1.73 -6.25; N -3.35 2.27 5.71; Cu -2.14 2.65 -6.26; Cu 2.91 -1.74 -6.28; Cu -3.40 0.47 -6.28; Si -0.73 0.31 7.17; N -0.93 2.02 7.17; N -2.31 -0.40 7.16; N 4.26 -2.57 5.72; N 1.46 -2.14 7.15; N 1.86 2.04 7.16; Si 0.45 3.05 7.17; Si -2.51 2.71 7.17; Cu -4.68 2.65 -6.26; Cu -0.89 -0.96 -8.29; Cu 0.35 1.23 -8.33; Cu 1.63 -0.98 -8.31; N 0.08 -0.19 8.62; Cu -2.14 1.23 -8.35; Si 1.48 -1.20 8.60; Cu 2.89 1.23 -8.31; Cu 0.37 -3.17 -8.30; N 2.87 -0.18 8.63; Si 2.67 1.54 8.60; Si -3.13 -0.87 8.60; Cu 4.17 -0.97 -8.32; Cu 2.90 -3.19 -8.35; N -3.33 2.24 8.62; N 4.27 -2.58 8.62; Si -0.71 0.29 10.10; N -2.29 -0.40 10.04; N -0.92 2.01 10.13; Cu 0.36 -0.20 -10.36; N 1.47 -2.17 10.04; Cu 5.41 -3.16 -8.29; N 1.85 2.02 10.04; Si 0.46 3.04 10.10; Cu -2.13 -0.19 -10.35; Cu -0.91 -2.40 -10.31; Cu 1.59 2.00 -10.34; Cu 2.89 -0.22 -10.33; Si -2.51 2.68 10.10; Cu 1.62 -2.46 -10.36; Cu -0.90 1.98 -10.65; Cu -3.42 1.97 -10.37; Cu 4.14 -2.42 -10.38; N 0.10 -0.20 11.53; Si 1.45 -1.23 11.49; N 2.87 -0.18 11.49; Si 2.68 1.57 11.49; Si -3.10 -0.89 11.49; N -3.34 2.23 11.53; Cu 0.35 -1.70 -12.32; Cu 1.61 0.66 -12.34; N 4.27 -2.58 11.53; Cu -2.14 -1.61 -12.32; Cu -0.85 0.48 -12.70; Cu 2.77 -1.70 -12.34; Cu -3.35 0.49 -12.34; Cu 0.37 2.83 -12.70; Cu -2.28 2.71 -12.70; Cu -4.76 2.76 -12.32"}, "run_times": ["relaxations with the learned potential PET-MAD, which propose the guest's sites, 4 runs (108 to 116 atoms): 90 to 420 s each on 16 vCPUs (AMD EPYC).", "r²SCAN relaxation, 28 runs (108 to 117 atoms): 102 to 1,301 s each on 8 vCPUs (AMD EPYC).", "r²SCAN single point, with a search for lower electronic states, in the DFT code, 7 runs (108 to 117 atoms): 31 to 52 s each on one H200.", "PBEsol stresses of the perfect crystal, for its lattice, in the DFT code (1 atoms): 4 s on 16 vCPUs (AMD EPYC).", "PBEsol single point, with a search for lower electronic states, in the DFT code, 7 runs (108 to 117 atoms): 21 to 32 s each on one H200.", "RPBE stresses of the perfect crystal, for its lattice, in the DFT code (1 atoms): 5 s on 16 vCPUs (AMD EPYC).", "RPBE single point, with a search for lower electronic states, in the DFT code, 6 runs (108 to 117 atoms): 25 to 35 s each on one H200.", "r²SCAN single point, with a search for lower electronic states, in the DFT code, 5 runs (116 to 117 atoms): 375 to 479 s each on 16 vCPUs (AMD EPYC).", "r²SCAN single point, with a search for lower electronic states, in the DFT code, 2 runs (116 to 117 atoms): 48 to 52 s each on one H100.", "RPBE single point, with a search for lower electronic states, in the DFT code, 3 runs (116 to 117 atoms): 27 to 38 s each on one H100.", "PBEsol single point, with a search for lower electronic states, in the DFT code, 2 runs (116 to 117 atoms): 29 to 30 s each on one H100."]}